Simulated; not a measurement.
{"formula": "Fe3PtN", "space_group": "Pm-3m", "property": "shifts of the vibrations at Γ with pressure", "method": {"name": "harmonic modes at Γ, from force constants by displacements in r²SCAN, in cells with 2% less and more volume, with the shape and atoms relaxed, in the same magnetic order", "program": "The DFT code, with our own scripts for the modes and their slopes", "known_error": "In our only test on a metal, Sb, the slope was nearly twice the measured one, while in 14 insulators without moments, half of 62 measured slopes, all under 10 cm⁻¹ per GPa, were met within 0.4."}, "notes": ["A Grüneisen parameter is −d ln ν/d ln V, and a slope is that times the frequency over the bulk modulus, both at zero pressure and 0 K.", "In our tests, two codes' Grüneisen parameters differed by up to 0.15 for lines above 170 cm⁻¹, and mostly by up to 0.4 for those from 90 to 150, and none under 90 was compared. For a line near 90 cm⁻¹ that pressure softens fast, they were −5.9 and −4.4.", "In our tests on 20 non-magnetic metals in r²SCAN, 1.5 times the k-points along each axis changed the highest line's Grüneisen parameter by 3% or less in 18, and by 10 and 14% in the other two.", "The k-points can move a metal's low modes far: in our tests a denser mesh raised one by half in one metal, and made a large imaginary one real in another.", "The values leave out spin–orbit coupling.", "The remaining notes are on the crystal's structure and ground state.", "r²SCAN can give a metal moments that are too large, or that the real one lacks, and can choose the wrong order."], "caution": "Some of these results are doubtful; see the notes after them.", "structure": {"cell": {"a": 3.847}, "sites": [["Fe", "3c", 0, 0.5, 0.5], ["Pt", "1a", 0, 0, 0], ["N", "1b", 0.5, 0.5, 0.5]], "relaxed_in": "r²SCAN", "starting_structure": "a calculated one from the Materials Project"}, "values": {"highest_mode_slope_cm-1_per_GPa": 5.0, "highest_mode_gruneisen_parameter": 1.62, "least_gruneisen_parameter_of_modes_from_50_cm-1": 1.37, "modes": [{"frequency_cm-1": 145, "symmetry": "T1u", "allowed_in": "infrared", "gruneisen_parameter": 2.4, "slope_cm-1_per_GPa": 1.6, "kinetic_energy_and_motion": "Pt 48%, Fe 47%"}, {"frequency_cm-1": 166, "symmetry": "T2u", "allowed_in": "neither Raman nor infrared", "gruneisen_parameter": 1.8, "slope_cm-1_per_GPa": 1.4, "kinetic_energy_and_motion": "Fe 100%"}, {"frequency_cm-1": 251, "symmetry": "T1u", "allowed_in": "infrared", "gruneisen_parameter": 1.37, "slope_cm-1_per_GPa": 1.6, "kinetic_energy_and_motion": "Fe 90%"}, {"frequency_cm-1": 673, "symmetry": "T1u", "allowed_in": "infrared", "gruneisen_parameter": 1.62, "slope_cm-1_per_GPa": 5.0, "kinetic_energy_and_motion": "N 82%, Fe 18%; stretches Fe–N"}], "bulk_modulus_GPa": 219}, "ground_state": {"method": "r²SCAN", "program": "dft", "energy_above_hull_meV_per_atom": 0, "magnetic_order": "ferromagnetic"}, "notes_on_the_results": {"notes": ["If it's really a metal, free electrons largely hide the infrared lines.", "A separate calculation of its harmonic spectrum, by frozen waves, found no imaginary mode at its own wavevectors."]}, "run_times": {"this_property": ["r²SCAN relaxation in a fixed cell, 3 runs (5 atoms, 1,458 k-points, spin-polarised, 1 step): 7 to 8 s each on 4 vCPUs (AMD EPYC), summing to 23 s.", "r²SCAN finite-difference Γ-point phonons with their ground state, 3 runs (5 atoms, 1,458 k-points, spin-polarised): 53 to 70 s each on 16 vCPUs (AMD EPYC), summing to 3.0 min.", "Together these used 50 vCPU-minutes."]}}